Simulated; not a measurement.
{"formula": "SrZnOSe", "space_group": "Cmc2_1", "property": "piezoelectric response", "method": {"name": "r²SCAN, from the Berry phases and stresses of strained cells, the Born charges and the vibrations at Γ, at 0 K", "program": "dft", "known_error": "In our tests of r²SCAN on three crystals like wurtzite, d₃₃ was 2 to 20% from the measured one, and a soft crystal's coefficients, or those whose electrons' and atoms' parts largely cancel, can be much further off."}, "notes": ["The coefficients are the independent ones of one domain, in Voigt's notation, with x along a and y in the plane of a and b. e is for a held strain, and d for a free crystal. Both change sign in the inverted crystal.", "The remaining notes are on the crystal's structure and ground state.", "The gap in r²SCAN is typically 20 to 30% too narrow, by our tests."], "caution": "The crystal's structure or ground state is in some doubt; see the notes after the results.", "structure": {"cell": {"a": 4.055, "b": 13.526, "c": 6.13}, "sites": [["Sr", "4a", 0, 0.1484, 0], ["Zn", "4a", 0, 0.4393, 0.0967], ["O", "4a", 0, 0.4432, 0.4184], ["Se", "4a", 0, 0.1629, 0.4999]], "relaxed_in": "r²SCAN", "starting_structure": "a calculated one from the Open Quantum Materials Database"}, "values": {"largest_longitudinal_e_C_per_m2": 0.34, "largest_longitudinal_d_pC_per_N": 6.4, "largest_shear_d_pC_per_N": 14.4, "size_of_hydrostatic_d_pC_per_N": 2.2, "largest_longitudinal_g_mV_m_per_N": 71.7, "largest_thickness_coupling_k2_percent": 1.5, "largest_shear_thickness_coupling_k2_percent": 4.3, "largest_clamped_film_e31f_C_per_m2": 0.43, "largest_harvesting_figure_GPa": 2.1, "e_C_per_m2": {"e15": -0.3, "e24": -0.32, "e31": -0.09, "e32": -0.24, "e33": 0.0}, "d_pC_per_N": {"d15": -14.4, "d24": -13.2, "d31": 0.8, "d32": -3.7, "d33": 0.7}, "elastic_constants_GPa": {"C11": 111, "C12": 53.6, "C13": 23.2, "C22": 82.6, "C23": 34.5, "C33": 146, "C44": 24.4, "C55": 20.4, "C66": 38.8}}, "ground_state": {"method": "r²SCAN", "program": "dft", "energy_above_hull_meV_per_atom": 21, "magnetic_order": "none"}, "notes_on_the_results": {"notes": ["The longitudinal e is largest in size along (x, y, z) = (0.00, 0.82, 0.58), at −0.34 C/m². Of that, +0.14 comes from the electrons with the atoms held, and −0.48 from the atoms' shifts.", "A plate's most nearly longitudinal thickness vibration has a coupling k² of up to 1.5%, with the plate's normal along (x, y, z) = (0.00, 0.85, 0.52). Along it, the static permittivity with the cell held is 9.9, and the stiffness against stretching is 88 GPa. A shear thickness vibration's k² is up to 4.3%, with the normal along b. Its motion is along (x, y, z) = (0.00, 0.00, 1.00), with an e of 0.32 C/m² in size and a stiffness at zero field of 24.4 GPa. The static permittivity along that normal is 10.6.", "In a film that its substrate holds in the plane, the transverse coefficient e₃₁,f, which is the charge on its faces for a stretch in the plane, is up to 0.43 C/m² in size, with the film's normal along (x, y, z) = (0.00, 0.91, 0.41). With that normal, e₃₁,f is +0.43 C/m² for a stretch along (x, y, z) = (0.00, −0.41, 0.91), against +0.08 for one across that. Of the +0.43, −0.33 comes from the electrons with the atoms held, and +0.76 from the atoms' shifts. The harvesting figure e₃₁,f²/ε is up to 2.1 GPa, with the normal along (x, y, z) = (0.00, 0.91, 0.42), where the film's relative permittivity is 10.3.", "In size, the largest longitudinal d is 6.4 pC/N, along (x, y, z) = (0.00, 0.82, 0.57). The largest voltage coefficient g of a plate with electrodes on its faces, which is d over the free crystal's permittivity, both along its normal, is 71.7 mV m/N, along (x, y, z) = (0.00, 0.80, 0.60). The largest shear coefficient of any cut is 14.4 pC/N in size, with the field along a, and the shear in a plane that contains the field. The hydrostatic coefficient, which is the polarisation that an equal pressure on all sides gives, is 2.2 pC/N in size. For a field along the polar axis, in whichever sense gives the larger result, the least of the three principal strain coefficients is −0.8 pC/N. That is no further from zero than its error of 0.8 pC/N, so its sign isn't settled.", "The remaining notes are on the crystal's structure and ground state.", "Another structure of this formula, one from OQMD in space group P6_3mc, lies 21 meV per atom below the crystal."]}, "run_times": {"this_property": ["r²SCAN DFPT Γ-point phonons, permittivity and Born charges with their ground state (8 atoms, 120 k-points, further k-points of its own for the field's response): 77 s on 16 vCPUs (Intel Xeon).", "r²SCAN single point with Berry-phase polarisation, 7 runs (8 atoms, 144 k-points): 8 to 13 s each on 4 vCPUs (AMD EPYC), summing to 78 s.", "Together these used 26 vCPU-minutes."]}}